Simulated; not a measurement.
{"subject": "Diffusion of one Ge adatom on bare wurtzite ZnO(10-10)", "series": ["Adatoms on bare wurtzite ZnO(10-10), in which the adatom changes", "Ge adatoms on bare faces of compounds and semiconductors, in which the substrate changes"], "substrate": "The cell has Zn₆₄O₆₄ and one adatom, in 12.90 × 10.39 Å at 90°, and is 24.8 Å high. The slab was cut from the bulk crystal, with 4 bilayers, of which the lowest 2 are held. Its back is bare. Its lattice constants are r²SCAN+rVV10's. The clean slab was relaxed in each semilocal method, also from one random shake, which found nothing lower by over 0.02 eV.", "method": {"r²SCAN+rVV10": "Plane-wave PAW in the DFT code, with a cutoff of 570 eV (the middle of a smooth one), 2 × 2 k-points shifted off Γ, Gaussian smearing of 0.01 eV extrapolated to zero, and a dipole correction. Spin is collinear, with a free moment. Each site and saddle is converged to 0.03 eV/Å on DFT's own forces, and each saddle's DFT curvature along its path is negative or nearly zero, unless a doubt says otherwise. Forces had an SCF tolerance of 1e-6 eV an atom, which is looser than the default. Each energy had the default, and the program's search for lower electronic states.", "rev-vdW-DF2": "Converged in the same way in the same cell, with a cutoff of 510 eV. Its points began at r²SCAN+rVV10's, and it had no search of its own for other sites or paths.", "PBEsol": "Converged in the same way in the same cell, with a cutoff of 510 eV. r²SCAN+rVV10's points didn't give its barriers, so it had a search of its own, from those paths.", "HSE06+D3(BJ)": "Single points on r²SCAN+rVV10's structures, at 510 eV, with the search for lower electronic states. D3 has its published weights, under which its coefficients can jump along a path, so the barriers are HSE06's without it. Only each route's highest saddle was repeated.", "search": "The learned potential PET-MAD-S v1.6.0 and then PET-OMat-S v1.0.0, corrected to this case's 64 r²SCAN+rVV10 points, proposed the structures. From 18 unlike places it found 3 sites and traced 6 paths between sites. Exchange with the surface's atoms isn't covered. Every energy here is DFT's, but which sites a saddle joins, and the stability of each point in other directions, rest on that corrected potential. One more round let routes stop at minima beneath the surface that lie above the lowest site, and gave no clearly lower route on the corrected potential.", "left_out": "The energies have no zero-point or thermal part, and no spin–orbit coupling. The cell is neutral, and the surface has no defects but those named."}, "known_errors": ["Against 87 measured barriers on flat faces, mostly of metals, r²SCAN+rVV10's median error is 26% (0.08 eV), more often too high than too low, which misses our mark of 20%. Between cases that share an adatom or a substrate and differ by over 0.1 eV, it has the right order in 169 of 186 pairs, with a mean error of 47% of the mean difference. The measurements have errors too, and those of different laboratories sometimes differ severalfold. Only 9 of them aren't on metals (Ge(001), Si(001), TiO2(110), graphene), and there the median error is 31% (0.09 eV), or 26% in PBEsol.", "Against 26 measured adsorption energies of metal atoms, nearly all on metals, r²SCAN+rVV10's median error is 26% (0.53 eV; always guessing the measured median gives 15%), and it binds too strongly in 21. That misses our mark of 10%.", "A harder search from other starts, begun on another potential, was made for 19 random cases of this sort (4 slower ones, on the less symmetric faces above all, had not ended, and may do worse). It changed 1 of 18 barriers by over 0.03 eV (+0.12 eV), and 3 more had a value in only one of the searches. Rearranged structures are only met by chance, and it met one over 0.1 eV below the usual search's lowest in 4 of those cases. In one its lowest site was 0.1 eV (3%) lower.", "Thicker or wider slabs of this sort weren't tried with an adatom."], "meanings": "An adsorption energy is from the clean slab and the free atom, and is negative where the atom binds. A barrier for hopping is the highest saddle on the lowest route that was found from the adatom's lowest site to a copy of it, less that site's energy. A structure counts as rearranged, and not as a site, if an atom of the slab has left its place, or if the adatom lies over 2 Å below where it would touch the slab from above (by covalent radii).", "doubts": ["Some of these results are doubtful; see the notes after them."], "energies_eV": {"barrier for hopping, in the easiest direction": {"r²SCAN+rVV10": 0.208, "rev-vdW-DF2": 0.16, "PBEsol": 0.139, "HSE06": 0.251}, "barrier for hopping, in any other direction": {"r²SCAN+rVV10": 1.296, "rev-vdW-DF2": 1.442, "PBEsol": 1.254, "HSE06": 1.48}, "adsorption energy": {"r²SCAN+rVV10": -2.705, "rev-vdW-DF2": -2.873, "PBEsol": -2.879, "HSE06+D3(BJ)": -2.63}, "adsorption energy in the rearranged structure": {"r²SCAN+rVV10": -3.693}}, "agreement_between_methods": ["The barrier for hopping spans 0.112 eV among these 4 methods, or 59% of their mean size.", "The adsorption energy spans 0.249 eV among these 4 methods, or 9% of their mean size.", "They agree on the sign of each energy that more than one of them gives."], "rates_per_second": {"about": "At 25, 100, 250 and 400 °C, for crossing one copy of that saddle from the site that its barrier counts from, by transition-state theory with no tunnelling or recrossing. Every method takes r²SCAN+rVV10's prefactors, which treat the adatom alone, on a held slab, as a quantum harmonic oscillator. The prefactors haven't been checked against measurements, and an error of 0.1 eV in a barrier changes a rate 49-fold at 25 °C and 5.6-fold at 400 °C.", "hopping, in the easiest direction": {"prefactor": "1.9e12, 1.9e12, 1.9e12, 1.9e12 (assumed to be that for hopping in any other direction, so these rates may be tenfold off or more)", "note": "The barrier is under 3 kT from 400 °C in rev-vdW-DF2 and PBEsol. The motion is then no longer by separate hops, and the rate is only a scale.", "r²SCAN+rVV10": "5.8e8, 3.0e9, 1.9e10, 5.4e10", "rev-vdW-DF2": "3.8e9, 1.3e10, 5.5e10, 1.2e11", "PBEsol": "8.6e9, 2.5e10, 8.8e10, 1.8e11", "HSE06": "1.1e8, 7.8e8, 7.4e9, 2.6e10", "fastest_over_slowest": "78, 33, 12, 6.9"}, "hopping, in any other direction": {"prefactor": "1.9e12, 1.9e12, 1.9e12, 1.9e12 (from vibrations of 2.5, 4.7 and 6.9 THz at the site, and 5.8 and 7.3 THz across the saddle)", "r²SCAN+rVV10": "2.4e-10, 6.0e-6, 6.3e-1, 3.8e2", "rev-vdW-DF2": "8.1e-13, 6.4e-8, 2.5e-2, 3.1e1", "PBEsol": "1.2e-9, 2.2e-5, 1.6e0, 7.9e2", "HSE06": "1.8e-13, 2.0e-8, 1.1e-2, 1.6e1", "fastest_over_slowest": "6.6e3, 1.1e3, 1.5e2, 49"}}, "routes_in_r²SCAN+rVV10": {"barrier for hopping, in the easiest direction": "The route runs along [1-210]. On the corrected potential the route has 3 moves, of 0.9, 1.1 and 1.2 Å, and advances by (-3.2, 0.0) Å.", "barrier for hopping, in any other direction": "The route runs across [1-210]. On the corrected potential the route has 4 moves, of 0.9, 4.1, 1.1 and 0.9 Å, and advances by (0.0, -5.2) Å."}, "sites_and_saddles_in_r²SCAN+rVV10": {"lowest site": {"nearest_neighbours_A": "1 O at 1.90, 1 O at 2.41, 1 Zn at 2.53, 1 Zn at 2.80", "height_over_the_clean_slab's_outermost_atom_A": 1.48, "most_displaced_atom_of_the_slab": "O, by 0.97 Å, with its neighbours 1 Ge at 1.90, 1 Zn at 2.02, 1 Zn at 2.04, 1 Zn at 2.12 Å", "adatom's_Bader_charge_e": 0.73, "adatom's_Hirshfeld_moment_muB": 0.0, "highest_filled_and_lowest_empty_level_at_the_sampled_k_points_from_the_vacuum_eV": {"r²SCAN+rVV10": [-4.94, -4.12], "HSE06+D3(BJ)": [-5.08, -3.7]}, "atoms_around_the_adatom_A": "Ge 0.00 0.00 0.00; O 0.92 1.03 -1.31; O -1.96 -0.02 -1.40; Zn 0.93 -1.95 -1.31; Zn -0.65 0.81 -2.60; Zn -2.11 -1.86 -1.83; Zn 2.67 0.71 -2.27; Zn 0.98 3.12 -1.68; O -0.53 -2.64 -2.51; O -0.75 2.73 -2.58"}, "saddle of the hop in the easiest direction": {"energy_over_the_lowest_site_eV": 0.208, "nearest_neighbours_A": "1 O at 2.00, 1 O at 2.02, 1 Zn at 2.70, 1 Zn at 2.76, 1 Zn at 2.79", "height_over_the_clean_slab's_outermost_atom_A": 1.45, "most_displaced_atom_of_the_slab": "Zn, by 0.49 Å", "adatom's_Bader_charge_e": 0.71, "adatom's_Hirshfeld_moment_muB": 0.0, "highest_filled_and_lowest_empty_level_at_the_sampled_k_points_from_the_vacuum_eV": {"r²SCAN+rVV10": [-4.48, -4.08], "HSE06+D3(BJ)": [-4.47, -3.82]}, "adatom's_rough_share_of_the_motion_along_the_path": 0.24, "atoms_around_the_adatom_A": "Ge 0.00 0.00 0.00; O 1.38 0.21 -1.42; O -1.43 0.18 -1.41; Zn 1.39 -1.84 -1.40; Zn -1.46 -1.84 -1.46; Zn -0.04 0.84 -2.65; O -0.02 -2.46 -2.61; O -0.04 2.77 -2.46; Zn 3.14 0.75 -2.20; Zn -3.19 0.75 -2.19"}, "saddle of the hop in another direction": {"energy_over_the_lowest_site_eV": 1.296, "nearest_neighbours_A": "1 O at 1.95, 1 Zn at 2.26, 1 Zn at 2.37", "height_over_the_clean_slab's_outermost_atom_A": 0.99, "most_displaced_atom_of_the_slab": "Zn, by 1.11 Å, with its neighbours 1 O at 1.87, 1 O at 2.01, 1 Ge at 2.26 Å", "adatom's_Bader_charge_e": 0.63, "adatom's_Hirshfeld_moment_muB": 0.0, "highest_filled_and_lowest_empty_level_at_the_sampled_k_points_from_the_vacuum_eV": {"r²SCAN+rVV10": [-5.09, -4.07], "HSE06+D3(BJ)": [-5.3, -3.58]}, "adatom's_rough_share_of_the_motion_along_the_path": 0.56, "atoms_around_the_adatom_A": "Ge 0.00 0.00 0.00; O 0.37 -0.50 -1.84; Zn -2.17 0.10 -0.63; Zn 2.12 0.41 -0.96; O -1.24 1.84 -1.00; Zn 0.30 -2.48 -1.84; O 1.97 2.27 -1.09; Zn 0.28 2.64 -1.87; O -1.34 -3.07 -1.04; Zn 0.24 0.11 -3.73; O 1.87 -3.19 -1.00; O -3.22 -0.56 -2.03; O 3.47 -0.52 -1.91"}, "other site 1": {"energy_over_the_lowest_site_eV": 0.015, "nearest_neighbours_A": "1 O at 1.84, 1 Zn at 2.48", "height_over_the_clean_slab's_outermost_atom_A": 1.69, "most_displaced_atom_of_the_slab": "O, by 0.95 Å, with its neighbours 1 Ge at 1.84, 1 Zn at 2.04, 1 Zn at 2.05, 1 Zn at 2.18 Å", "adatom's_Bader_charge_e": 0.7, "adatom's_Hirshfeld_moment_muB": 0.0, "highest_filled_and_lowest_empty_level_at_the_sampled_k_points_from_the_vacuum_eV": {"r²SCAN+rVV10": [-5.1, -4.04]}, "atoms_around_the_adatom_A": "Ge 0.00 0.00 0.00; O -0.10 1.06 -1.49; Zn -0.10 -1.94 -1.55; Zn 1.60 0.79 -2.61; Zn -1.79 0.79 -2.59; O 3.06 0.04 -1.66; O -3.27 0.04 -1.66; Zn -0.10 3.20 -1.91; O 1.43 -2.56 -2.64; O -1.62 -2.56 -2.63; Zn 3.06 -1.79 -2.03"}, "rearranged structure": {"energy_over_the_lowest_site_eV": -0.988, "nearest_neighbours_A": "1 O at 1.82, 1 O at 1.98, 1 O at 2.01", "height_over_the_clean_slab's_outermost_atom_A": 0.3, "most_displaced_atom_of_the_slab": "Zn, by 4.32 Å, with its neighbours 1 O at 2.01, 1 Zn at 2.41 Å", "adatom's_Bader_charge_e": 1.32, "adatom's_Hirshfeld_moment_muB": 0.0, "highest_filled_and_lowest_empty_level_at_the_sampled_k_points_from_the_vacuum_eV": {"r²SCAN+rVV10": [-5.56, -4.01]}, "atoms_around_the_adatom_A": "Ge 0.00 0.00 0.00; O 0.00 1.74 -0.53; O -1.49 -0.54 -1.18; O 1.49 -0.58 -1.21; Zn -1.58 -2.52 -1.16; Zn -1.64 2.49 -1.19; Zn 1.58 -2.57 -1.10; Zn -3.23 0.09 -0.16; Zn 1.62 2.54 -1.18; O -0.03 -3.25 -0.31; Zn 3.20 0.15 -0.65; Zn -1.59 0.03 -3.08; Zn 1.56 0.01 -3.14; O 3.21 1.96 -0.31; O -3.22 1.96 -0.31; Zn -3.31 -1.89 1.20; O 1.62 1.97 -3.11; O -1.62 1.98 -3.12; O -0.02 -0.65 -4.06"}}, "in_the_other_searches": {"PBEsol": {"lowest site": {"nearest_neighbours_A": "1 O at 1.92, 1 O at 2.30, 1 Zn at 2.54, 1 Zn at 2.77", "size_of_the_adatom's_moment_muB": 0.0}, "saddle of the easiest hop": {"nearest_neighbours_A": "1 O at 1.90, 1 O at 2.16, 1 Zn at 2.56, 1 Zn at 2.80", "size_of_the_adatom's_moment_muB": 0.0}}}, "clean_surface": {"band_edges_on_a_Γ_centred_2x2_mesh_from_the_vacuum_eV": {"r²SCAN+rVV10": [-5.91, -4.65], "HSE06+D3(BJ)": [-6.7, -4.17]}, "the_same_at_the_k_points_of_the_adatom's_runs,_which_can_miss_the_edges": {"r²SCAN+rVV10": [-6.07, -4.2], "HSE06+D3(BJ)": [-6.86, -3.74]}}, "free_atom": {"moment_muB": {"r²SCAN+rVV10": 2.0, "rev-vdW-DF2": 2.0, "PBEsol": 2.0, "HSE06+D3(BJ)": 2.0}}, "notes_on_the_results": {"doubts": ["r²SCAN+rVV10 converged on a lower minimum than the one given, which the search's last paths don't include, so it may have missed a lower site.", "The search met a structure in which the atom has gone beneath the surface, or displaced or reacted with its atoms, and which is 0.99 eV lower in r²SCAN+rVV10 and 0.73 eV lower in PBEsol. So any barriers are those of a metastable adatom, and the barrier to that structure, which wasn't calculated, may be lower."]}, "run_times": ["r²SCAN+rVV10 relaxation of a clean slab (128 atoms): 177 s on 16 vCPUs (AMD EPYC).", "search for sites and paths on the learned potential PET-MAD-S v1.6.0 (129 atoms): 846 s on 16 vCPUs (AMD EPYC).", "r²SCAN+rVV10 single points that steer the search in the DFT code, 14 runs (129 atoms): 22 to 40 s each on one H100.", "search for sites and paths on the learned potential PET-OMat-S v1.0.0, corrected to the DFT points so far, 9 runs (129 atoms): 118 to 466 s each on 16 vCPUs (AMD EPYC, Intel Xeon).", "r²SCAN+rVV10 points that settle a minimum, and its search for lower states, in the DFT code, 4 runs (129 atoms): 32 to 52 s each on one H100.", "r²SCAN+rVV10 points that settle a saddle, and its search for lower states, in the DFT code, 6 runs (129 atoms): 43 to 115 s each on one H100.", "r²SCAN+rVV10 single point of a clean slab, with the search for lower states, in the DFT code (128 atoms): 124 s on 16 vCPUs (AMD EPYC).", "r²SCAN+rVV10 states of a free atom in the DFT code (1 atoms): 449 s on 8 vCPUs (Intel Xeon).", "r²SCAN+rVV10 single point of a clean slab, for its band edges, in the DFT code (128 atoms): 7 s on one H200.", "r²SCAN+rVV10 single points for the adatom's vibrations in the DFT code, 2 runs (129 atoms): 20 to 25 s each on one H100.", "rev-vdW-DF2 relaxation of a clean slab, 2 runs (128 atoms): 33 to 136 s each on 16 vCPUs (AMD EPYC).", "rev-vdW-DF2 single point of a clean slab, with the search for lower states, in the DFT code (128 atoms): 88 s on 16 vCPUs (AMD EPYC).", "rev-vdW-DF2 states of a free atom in the DFT code (1 atoms): 90 s on 8 vCPUs (AMD EPYC).", "rev-vdW-DF2 points that settle a saddle, and its search for lower states, in the DFT code, 2 runs (129 atoms): 48 to 53 s each on one H100.", "rev-vdW-DF2 points that settle a minimum, and its search for lower states, in the DFT code, 2 runs (129 atoms): 33 to 61 s each on one H100.", "PBEsol relaxation of a clean slab, 2 runs (128 atoms): 18 to 107 s each on 16 vCPUs (AMD EPYC).", "PBEsol single point of a clean slab, with the search for lower states, in the DFT code (128 atoms): 101 s on 16 vCPUs (AMD EPYC).", "PBEsol states of a free atom in the DFT code (1 atoms): 46 s on 8 vCPUs (AMD EPYC).", "PBEsol points that settle a saddle, and its search for lower states, in the DFT code, 5 runs (129 atoms): 34 to 157 s each on one H100.", "PBEsol points that settle a minimum, and its search for lower states, in the DFT code, 4 runs (129 atoms): 32 to 48 s each on one H100.", "PBEsol single points that steer the search in the DFT code, 9 runs (129 atoms): 15 to 30 s each on one H100.", "HSE06+D3(BJ) single point of a clean slab, with the search for lower states, in the DFT code (128 atoms): 51 s on one H200.", "HSE06+D3(BJ) states of a free atom in the DFT code (1 atoms): 131 s on 8 vCPUs (Intel Xeon).", "HSE06+D3(BJ) single point of a clean slab, for its band edges, in the DFT code (128 atoms): 11 s on one H200.", "HSE06+D3(BJ) single points, with the search for lower states, in the DFT code (129 atoms): 126 s on one H100."]}